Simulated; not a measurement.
{"step": "cyclo[C(CHCH2)CHCHCHCHCH]* + O* → cyclo[C(CHCH)CHCHCHCHCH]* + OH*", "face": "Ru(10-15)", "about": "Part of a network of reactions for the thermal atomic layer deposition of Ru on itself. The slab was cut from the crystal at rev-vdW-DF2's lattice (a = 2.711, c = 4.276 Å), and is 7.2 Å thick, with its lowest 50% of atoms held. It has narrow (0001) terraces, between steps of both close-packed sorts. In rev-vdW-DF2's tests of this slab with Cl, CO and an adatom, a finer k-mesh than the energies' moved an energy of adsorption by up to 0.01 eV (0.6%), a wider cell (where the site was the same) by 0.01 eV (0.6%), and more held layers by 0.13 eV (7.0%), where the percentages are of those energies' mean size.", "method": "Plane-wave PAW DFT in our DFT code. rev-vdW-DF2 made the structures and vibrations, from starts that learned potentials proposed, and r²SCAN+rVV10, optB88-vdW and RPBE are single points on those structures. optB88-vdW is close kin to rev-vdW-DF2, so their agreement shows little, and RPBE has no dispersion, so it binds large fragments too weakly. A star marks what is adsorbed. Each fragment is alone in its cell on a clean face, where a film that grows is crowded and rough. Energies are electronic, with no zero-point energy unless they say so. The slab is Ru80, with its lowest 40 atoms held, in a cell of 1.35 nm² by 22.5 Å, with a dipole correction. Its k-mesh is 2×2 shifted for structures and 3×3 for energies, which are extrapolated from a Gaussian smearing of 0.2 eV. Each energy had a search for lower electronic states. rev-vdW-DF2's also tested for a magnet, and the other methods have spin only where it found one. Wavenumbers are with the slab held still, so by the reduced mass the stretch of a bond to one of its atoms is too low, by up to about half where that atom is much the lighter. Reactants and products are each at their lowest found, and apart, from runs that aren't among those timed here. Atoms count as bonded within 1.22 times the sum of their covalent radii plus 0.1 Å, and hollows of different stacking aren't told apart.", "search": "The learned potential PET-MAD began 18 scans and 40 guesses with the bonds half made, and refined the lowest, which it also tried at 24 other places. Another learned potential climbed from 32 copies of the lowest tops. DFT tried 4 of the lowest paths, and a lower one may exist. Moves between sites and conformers are taken to be faster than the step. One calculator jumped between all these structures, which is the likely cause of any warning on its trajectory's energy.", "known_errors": ["Against 15 barriers of small molecules on Ru, Rh, Ir and NiAl, derived from measurements (three are those of functionals that match molecular beams, one of them RPBE), the mean absolute error was 0.41 eV (46% of the mean size) in rev-vdW-DF2, 0.50 (55%) in r²SCAN+rVV10, 0.35 (39%) in optB88-vdW and 0.16 (18%) in RPBE. On average rev-vdW-DF2 put the 7 from the gas 0.56 eV (77%) too low, the 5 splittings on the surface 0.29 eV (31%) too low and the 3 recombinations 0.28 eV (22%) too high. In rev-vdW-DF2, 29 differences between them of over 0.2 eV (0.87 on average) were 58% off, and 86% had the right sign. So rev-vdW-DF2 missed our pass mark (0.2 eV and 25%, with differences under 50% off and 85% right in sign). RPBE met it. Trends between faces are barely tested. No measured case had a halogen, a precursor or a large ligand, or was on Mo or a silicide.", "A random 162 steps were searched again on PET-MAD alone, about three times as hard and from another seed. In rev-vdW-DF2 its top was over 0.1 eV lower (about 14% of a typical barrier) in 24, and that much higher in 11. Only 10 of the lower ones were converged saddles that lead to the products, and those were at most 0.5 eV lower.", "As a test of the program alone, VASP made r²SCAN+rVV10 single points on the same structures for 1099 steps of smaller fragments without spin. Its barriers differed from our DFT code's by a mean 0.004 eV (0.6% of their mean size), and by at most 0.03."], "outcome": "The top is a saddle that was converged on DFT's forces, with a negative curvature along its mode. DFT relaxations from its two sides gave the structures before and after it. Those could stop at 0.05 eV/Å, so either may be a shelf and no true minimum.", "top_above_the_reactants_eV": {"rev-vdW-DF2": 1.56, "r²SCAN+rVV10": 1.63, "optB88-vdW": 1.69, "RPBE": 1.87, "range": "0.31 eV, 18% of their mean size (0.13 eV without RPBE)"}, "reaction_energy_eV": {"rev-vdW-DF2": 0.26, "r²SCAN+rVV10": 0.24, "optB88-vdW": 0.37, "RPBE": 0.47, "range": "0.23 eV, 69% of their mean size (0.13 eV without RPBE)", "signs": "agree"}, "rates": {"about": "By transition-state theory, at kT/h over the highest in free energy of the top and the two sides, with no tunnelling, diffusion or count of equivalent paths. Where two fragments meet, a constant is per site, and is to be multiplied by both coverages. The adsorbate's atoms vibrate harmonically on a rigid slab, with imaginary modes and those under 50 cm⁻¹ raised to that, which understates the entropy of what is loosely bound.", "°C": [200, 300, 400], "forward": {"rev-vdW-DF2_zero_point_change_to_the_top_eV": -0.17, "rev-vdW-DF2_prefactor_over_the_top_at_300_°C_per_s": "1.8e+12", "log10_rate_constant_per_s": {"rev-vdW-DF2": [-2.6, 0.0, 1.9], "r²SCAN+rVV10": [-3.3, -0.6, 1.4], "optB88-vdW": [-4.0, -1.2, 0.9], "RPBE": [-6.0, -2.8, -0.5], "range": [3.4, 2.8, 2.4], "range_without_RPBE": [1.4, 1.2, 1.0]}}, "backward": {"rev-vdW-DF2_zero_point_change_to_the_top_eV": -0.11, "rev-vdW-DF2_prefactor_over_the_top_at_300_°C_per_s": "3.1e+12", "log10_rate_constant_per_s": {"rev-vdW-DF2": [-0.2, 2.0, 3.6], "r²SCAN+rVV10": [-1.2, 1.2, 2.9], "optB88-vdW": [-0.4, 1.8, 3.4], "RPBE": [-1.3, 1.1, 2.8], "range": [1.1, 0.9, 0.8], "range_without_RPBE": [1.0, 0.8, 0.7]}}}, "in_rev-vdW-DF2": {"apart": {"cyclo[C(CHCH2)CHCHCHCHCH]*": "C to 1 Ru (×8)", "O*": "O to 2 Ru", "cyclo[C(CHCH)CHCHCHCHCH]*": "C to 3 Ru; C to 1 Ru (×6)", "OH*": "O to 2 Ru"}, "along_the_path": {"before": {"eV_against_the_top_on_the_structures_mesh": -1.2, "parting_C1–H3_Å": 1.09, "forming_H3–O17_Å": 2.56, "bonded": "C to 1 Ru (×6); O to 2 Ru"}, "top": {"eV_against_the_top_on_the_structures_mesh": 0.0, "parting_C1–H3_Å": 1.42, "forming_H3–O17_Å": 1.27, "bonded": "C to 3 Ru; H to 1 Ru; C to 1 Ru (×5); C to 2 Ru; O to 2 Ru"}, "after": {"eV_against_the_top_on_the_structures_mesh": -0.85, "parting_C1–H3_Å": 2.6, "forming_H3–O17_Å": 0.98, "bonded": "C to 3 Ru; C to 1 Ru (×5); C to 2 Ru; O to 2 Ru"}}, "at_the_top": {"bonds_to_the_slab_Å": {"C1–Ru(s)": [2.24, 2.29, 2.37], "H3–Ru(s)": [1.99], "C4–Ru(s)": [2.17], "C7–Ru(s)": [2.12], "C9–Ru(s)": [2.42, 2.49], "C11–Ru(s)": [2.15], "C13–Ru(s)": [2.47], "C15–Ru(s)": [2.23], "O17–Ru(s)": [1.93, 2.11]}, "own_bonds_Å": {"C1–C4": 1.45, "C4–C6": 1.45, "C6–C7": 1.45, "C7–C9": 1.45, "C9–C11": 1.45, "C11–C13": 1.44, "C6–C15": 1.46, "C13–C15": 1.42}, "bader_charge_e": -1.31, "bader_charges_e": {"C1": -0.45, "C4": -0.1, "C6": -0.04, "C7": -0.12, "C9": -0.12, "C11": -0.11, "C13": -0.09, "C15": -0.11, "O17": -0.92}, "work_function_eV": {"clean": 4.87, "with_it": 4.36}, "d_band_centre_of_the_bonded_atoms_when_clean_eV": -1.44, "largest_move_of_a_slab_atom_Å": 0.13, "wavenumbers_cm-1": "1622i 91 107 155 227 259 275 291 334 359 408 455 462 482 523 534 562 589 639 700 742 757 777 781 815 852 878 919 958 977 1032 1106 1109 1125 1163 1229 1250 1323 1332 1357 1381 1395 1405 1443 2582 3013 3030 3038 3054 3062 3086", "structure_Å": "C1 0.00 0.00 1.14; H2 0.55 0.99 1.26; H3 -1.18 0.58 1.67; C4 0.86 -1.13 1.43; H5 1.93 -0.95 1.62; C6 0.37 -2.48 1.58; C7 -0.99 -2.77 1.99; H8 -1.54 -2.00 2.54; C9 -1.44 -4.15 2.04; H10 -2.40 -4.34 2.51; C11 -0.49 -5.24 1.97; H12 -0.68 -6.15 2.54; C13 0.87 -4.93 1.60; H14 1.63 -5.71 1.69; C15 1.30 -3.59 1.41; H16 2.37 -3.36 1.40; O17 -2.23 1.26 1.48; Ru(s) 0.15 1.40 -0.76; Ru(s) 0.42 -1.30 -0.69; Ru(s) -1.93 -0.23 0.02; Ru(s) -1.69 -2.88 -0.01; Ru(s) -1.33 -5.60 0.02; Ru(s) 0.73 -4.03 -0.70; Ru(s) -2.19 2.57 0.07"}}, "run_times": ["a search for a fragment's poses with the learned potential PET-MAD (96 atoms): 894 s on 16 vCPUs (Intel Xeon).", "a search for a step's saddles with the learned potential PET-MAD (97 atoms): 3,183 s on 16 vCPUs (Intel Xeon).", "rev-vdW-DF2 search for a saddle and its ends in our DFT code, with the learned potential PET-MAD choosing the steps, 2 runs (97 atoms): 1,330 to 1,731 s each on 16 vCPUs (Intel Xeon).", "rev-vdW-DF2 relaxation of a slab in our DFT code (80 atoms): 45 s on 16 vCPUs (AMD EPYC).", "rev-vdW-DF2 single point on a slab in our DFT code, with a search for lower electronic states, 3 runs (80 to 97 atoms): 29 to 477 s each on 16 vCPUs (AMD EPYC).", "r²SCAN+rVV10 single point on a slab in our DFT code, with a search for lower electronic states, 2 runs (80 to 97 atoms): 156 to 276 s each on 16 vCPUs (AMD EPYC).", "optB88-vdW single point on a slab in our DFT code, with a search for lower electronic states, 2 runs (80 to 97 atoms): 54 to 131 s each on 16 vCPUs (AMD EPYC, Intel Xeon).", "RPBE single point on a slab in our DFT code, with a search for lower electronic states, 2 runs (80 to 97 atoms): 37 to 76 s each on 16 vCPUs (AMD EPYC).", "searches for saddles and their ends with a learned potential, and not DFT (97 atoms): 18 s on one shared H100.", "rev-vdW-DF2 force constants of an adsorbate by finite differences in our DFT code, 3 runs (97 atoms): 949 to 2,005 s each on 16 vCPUs (AMD EPYC, Intel Xeon)."]}